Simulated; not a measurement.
{"formula": "Y3CoSn", "space_group": "P2_1/m", "property": "relaxed structure and formation energy", "method": {"name": "r²SCAN", "program": "dft", "known_error": "On magnetic metals in our tests, it missed measured formation enthalpies by 0.08 eV per atom and volumes by 2% on average. Its competing phases and elements may have used any of our builds. Put on one zero, their energies agreed within 0.13 meV per atom in nine of ten, but about one magnetic run in fifty ended in another state."}, "notes": ["A learned potential took the relaxation's first steps, and DFT finished it. No distortion of lower symmetry was looked for, except any that an order of spins or orbitals brings, so the crystal may be unstable against one.", "The values with spin–orbit coupling rest on a further run, with no atom moved and the spins started along c. All the others leave it out.", "The hull is built from a list of measured and predicted phases of these elements, in the same method. Most of those were relaxed by a learned potential and then loosely by DFT, which in a few left the potential's cell as it was.", "In our tests the cohesive energies of 22 transition metals missed by 0.4 eV per atom on average, and a compound carries its elements' errors in proportion.", "The states at the Fermi level are averaged over about 0.1 eV.", "A label such as Y1 counts that element's sites, in the structure's order.", "The formation energy is relative to hcp Y (ferromagnetic in r²SCAN, unlike the real metal; the moments lower that metal by about 40 meV per Y atom), ferromagnetic fcc Co (lower in r²SCAN than its usual form) and grey Sn.", "Our list of phases has no other structure of this formula, so none was compared.", "r²SCAN puts the magnetic metals Cr, Fe and Co too low in energy beside many of their compounds, so one that has been made can seem unstable, most of all where that element is among its competing phases. In our tests, the formation energies of CoSb, Co₂P, Zr₂Co, HfCo₂, FeGe, FeSi and Cr₃Si lay about 0.1 to 0.2 eV per atom above measured ones, but those of Pt's alloys with Cr or Fe (CrPt₃, FePt, FePt₃ and Fe₃Pt) lay about as far below. r²SCAN puts grey tin, the reference for Sn, about 0.1 eV per atom too far below white tin, the metal (against the real difference in Mehl et al., arXiv:2010.07168). So a metal's formation energy can be about 0.1 eV too high for each Sn atom, as our fit to measured intermetallics also finds, with a wide scatter. That changes its energy above the hull only where elemental Sn is a competing phase.", "r²SCAN can give a metal moments that are too large, or that the real one lacks, and can choose the wrong order."], "values": {"formation_energy_eV_per_atom": -0.469, "energy_above_hull_meV_per_atom": 43, "cohesive_energy_eV_per_atom": 4.54, "band_gap_eV": 0.0, "states_at_fermi_level_per_eV_per_atom": 0.44, "unenhanced_sommerfeld_coefficient_mJ_per_K2_per_mol_of_atoms": 1.04, "density_g_per_cm3": 5.72, "volume_Å3_per_atom": 25.82, "magnetic_order": "ferromagnetic", "kind_of_order_is_decided_in_this_method": true, "net_moment_μB_per_formula_unit": 2.05, "formation_energy_with_spin_orbit_eV_per_atom": -0.47, "band_gap_with_spin_orbit_eV": 0.0, "states_at_fermi_level_with_spin_orbit_per_eV_per_atom": 0.45, "dimensions_of_bonding": 3, "is_polar": false, "nearest_neighbours_Å": {"Co–Co": 2.27, "Y–Co": 2.71, "Y–Sn": 3.19}, "neighbours": {"Y1": "3 Co (1 at 2.76 and 2 at 3.32 Å), 3 Sn (2 at 3.21 and 1 at 3.31 Å) and 4 Y (2 at 3.50 and 2 at 3.55 Å)", "Y2": "1 Co at 2.71 Å, 3 Sn (2 at 3.19 and 1 at 3.20 Å) and 6 Y (2 at 3.49, 2 at 3.50 and 2 at 3.53 Å)", "Y3": "3 Co (1 at 2.75 and 2 at 3.31 Å), 3 Sn (1 at 3.19 and 2 at 3.27 Å) and 4 Y (2 at 3.49 and 2 at 3.55 Å)", "Co": "2 Co at 2.27 Å (153° apart) and 7 Y (3 at 2.71 to 2.76 and 4 at 3.31 to 3.32 Å)", "Sn": "9 Y at 3.19 to 3.31 Å"}, "lowest_mixture_of_other_formulas": [{"formula": "Y5Sn3", "space_group": "P6_3/mcm", "share_of_atoms": 0.5, "formation_energy_eV_per_atom": -0.866, "structure_is_from": "the Materials Project"}, {"formula": "YCo", "space_group": "R-3m", "share_of_atoms": 0.275, "formation_energy_eV_per_atom": -0.116, "structure_is_from": "the Materials Project"}, {"formula": "Y12Co5Sn", "space_group": "Immm", "share_of_atoms": 0.225, "formation_energy_eV_per_atom": -0.206, "structure_is_by_analogy": true}], "energy_above_that_mixture_meV_per_atom": 43}, "structure": {"cell": {"a": 8.106, "b": 4.409, "c": 8.178, "beta": 117.95}, "sites": [["Y", "2e", 0.0621, 0.25, 0.2145], ["Y", "2e", 0.3094, 0.25, 0.8876], ["Y", "2e", 0.6499, 0.25, 0.4231], ["Co", "2e", 0.0277, 0.25, 0.5347], ["Sn", "2e", 0.668, 0.25, 0.821]], "relaxed_in": "r²SCAN", "before_relaxation": {"source": "a calculated one from the Alexandria database", "space_group": "P2_1/m", "cell": {"a": 8.04, "b": 4.301, "c": 8.296, "beta": 116.68}, "sites": [["Y", "2e", 0.051, 0.25, 0.2198], ["Y", "2e", 0.3213, 0.25, 0.899], ["Y", "2e", 0.6564, 0.25, 0.4183], ["Co", "2e", 0.0416, 0.25, 0.5534], ["Sn", "2e", 0.6715, 0.25, 0.8116]]}}, "run_times": {"relaxation_and_ground_state": ["The learned potential PET-OMat, first guess at the structure, which DFT may not use (10 atoms): 9 s on 4 vCPUs (AMD EPYC).", "r²SCAN single point, 2 runs (10 atoms): 14 s (40 k-points, spin-polarised) and 15 s (180 k-points, light settings) on 4 vCPUs (AMD EPYC).", "r²SCAN single point, 12 runs (spin-polarised): from 13 s (10 atoms, 180 k-points, light settings) to 1.8 min (20 atoms, 96 k-points, light settings) on 16 vCPUs (AMD EPYC), summing to 7.4 min.", "r²SCAN relaxation, 2 runs (spin-polarised): 35 s (10 atoms, 144 k-points, 8 steps) and 1.7 min (20 atoms, 72 k-points, 6 steps) on 16 vCPUs (AMD EPYC).", "r²SCAN single point, 5 runs (spin-polarised, light settings): from 56 s to 9.3 min (both of those: 20 atoms, 100 k-points) on 16 vCPUs (AMD EPYC), summing to 19 min.", "r²SCAN single point with band energies (10 atoms, 336 k-points, bands at 258 k-points, spin-polarised): 42 s on 16 vCPUs (AMD EPYC).", "r²SCAN single point with density of states (10 atoms, 80 k-points, 640-point k-mesh for the density of states, spin-polarised): 21 s on 16 vCPUs (AMD EPYC).", "r²SCAN+SOC single point with density of states (10 atoms, 80 k-points, 640-point k-mesh for the density of states): 1.7 min on 16 vCPUs (AMD EPYC).", "Together these used 8.4 vCPU-hours."]}}